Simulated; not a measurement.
{"formula": "Hf3Rh2Pd", "space_group": "Cmmm", "property": "optical response and colour of a metal", "method": {"name": "r²SCAN", "program": "dft", "known_error": "In our tests on 21 metals, its reflectance near 633 nm missed the measured one by 4 percentage points in the median, but by 19 to 28 in copper, TiN and AuAl₂, and in an earlier test by 38 in VN."}, "notes": ["The spectrum is that of independent particles, without local fields or spin–orbit coupling. The free electrons' damping isn't calculated, but taken as 0.1 eV. The transitions between bands are smeared by 0.1 eV, and their lifetimes, which would smooth peaks and dips, are left out.", "A reflectance is a flat surface's at normal incidence, and the colour is that of its mirror reflection in daylight. They and ε are means over polarisations. The film is free-standing and has that mean ε, and the sunlight is AM1.5G. The sphere is far smaller than the wavelength, and a value for a range is a mean over photon energy. The dip is the lowest clear local minimum from 390 to 750 nm, and its place is only rough.", "The lowest plasmon is taken as the first energy at which ε₁ rises through zero with an ε₂ under 2, or under 5 if that zero is sharp. The strongest peak of energy loss can lie far higher. Over 8 eV ε₁ often grazes zero, so the plasmon can be many eV wide, and another zero could have counted. Its energy hasn't been tested against measurement."], "values": {"unscreened_plasma_energy_of_free_electrons_eV": 5.8, "least_unscreened_plasma_energy_over_polarisations_eV": 5.27, "polarisation_of_plasmon_and_onset": "along c", "lowest_plasmon_eV": 12.12, "interband_onset_eV": null, "reflectance_percent": {"450 nm": 28, "550 nm": 47, "633 nm": 59, "650 nm": 60}, "permittivity_at_633_nm": {"ε1": -6.3, "ε2": 9.4}, "dip_in_reflectance": {"wavelength_nm": 460, "reflectance_percent": 28}, "interband_ε2": {"0.5 eV": 77, "0.75 eV": 33, "1 eV": 21, "1.25 eV": 13, "1.5 eV": 10, "2 eV": 8.5, "3 eV": 6.6, "5 eV": 13}, "plasmonic_quality_−ε1/ε2_at_633_nm": 0.68, "colour_CIELAB": {"L*": 74, "a*": 6, "b*": 24, "C*": 25}, "sunlight_absorbed_by_an_opaque_piece_percent": 37, "daylight_through_a_10_nm_film_percent": 49, "width_of_hyperbolic_range_eV": 0.0, "absorption_of_a_small_sphere_in_water_um2_per_um3": {"400 to 700 nm": 25, "700 to 1350 nm": 5.8}, "mean_interband_ε2_from_800_to_2500_nm": 26}, "structure": {"cell": {"a": 4.697, "b": 14.072, "c": 3.181}, "sites": [["Hf", "2a", 0, 0, 0], ["Hf", "4i", 0, 0.3314, 0], ["Rh", "4j", 0, 0.1683, 0.5], ["Pd", "2c", 0.5, 0, 0.5]], "relaxed_in": "r²SCAN", "starting_structure": "a calculated one from the Alexandria database"}, "ground_state": {"method": "r²SCAN", "program": "dft", "energy_above_hull_meV_per_atom": 76, "magnetic_order": "none"}, "notes_on_the_results": {"notes": ["The free electrons' plasma energy is 5.80 eV (5.9 along a, 5.3 along b and 6.2 along c). The plasmon is given for light polarised along c, where the crystal conducts best. That polarisation's ε₁ first rises through zero at 2.25 eV, but with an ε₂ of 9.1 that is too damped to count as a plasmon. The lowest zero that is sharp, or has little loss, is the plasmon at 12.12 eV.", "Up to 8 eV, the mean ε₂ of the transitions between bands has a local peak of 16 at 4.5 eV. For light polarised along c, the ε₂ of the transitions between bands is already over 1 at 0.3 eV, the lowest energy that is looked at, so no onset is given. A clear window, in which it stays under 1 just above the plasmon, is looked for only where the plasmon lies under 5 eV.", "At 633 nm, by axis, ε is −7.9 + 8.9i along a, −8.6 + 9.3i along b and −2.5 + 9.9i along c. Depending on the polarisation, it reflects 64% along a, 65% along b and 48% along c, a contrast of 17 points.", "Between 0.5 and 5 eV, a small sphere of it in water absorbs with its most prominent peak at 2.30 eV, where its cross-section for each volume is 38 μm² per μm³ and ε is −2.7 + 5.2i for the polarisation that absorbs most. The sphere's plasmon needs ε₁ near −3.5 and a small ε₂.", "From 4.79 eV to 5.12 eV, ε₁ is negative for one polarisation and positive for another, and that is the widest of several such stretches. But to count as hyperbolic it has to be larger in size than ε₂ in both, and no such range is 0.05 eV wide. Within that stretch it comes nearest at 4.87 eV, where ε is 0.65 + 14i along a, 0.12 + 14i along b and −0.68 + 14i along c."]}, "run_times": {"this_property": ["r²SCAN single point with independent-particle optics (6 atoms, 540 k-points, 270-point k-mesh for the optics, 130 bands, k·p interpolation between the k-points): 2.4 min on 4 vCPUs (Intel Xeon)."]}}